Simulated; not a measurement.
{"formula": "AgCuSnTe3", "space_group": "P2_1/m", "property": "surface energy and work function", "of": {"face": "(1 0 1)", "termination": "Ag, with Cu at 0.28 Å beneath it as cut"}, "method": {"name": "r²SCAN+rVV10 on a slab", "program": "dft"}, "notes": ["The cut breaks 12.0 Ag–Te (2.87 to 2.94 Å), 8.0 Cu–Te (2.73 to 2.88 Å) and 4.0 Cu–Cu (2.51 Å) bonds per nm², for the two new faces together.", "The slab is bare and stoichiometric. A learned potential (PET-OMat) chose its cut and starting positions, from which r²SCAN+rVV10 relaxed it.", "The values leave out spin–orbit coupling."], "caution": "Some of these results are doubtful; see the notes after them.", "values": {"surface_energy_J_per_m2": null, "work_function_eV": null}, "structure": {"cell": {"a": 8.3, "b": 4.295, "c": 8.791, "beta": 85.86}, "sites": [["Ag", "2e", 0.1413, 0.25, 0.3345], ["Cu", "2e", 0.5786, 0.25, 0.9912], ["Sn", "2e", 0.6427, 0.25, 0.3208], ["Te", "2e", 0.0969, 0.25, 0.6611], ["Te", "2e", 0.2484, 0.25, 1.0138], ["Te", "2e", 0.6167, 0.25, 0.6632]], "relaxed_in": "r²SCAN+rVV10", "starting_structure": "a calculated one from the Alexandria database", "slab": {"atoms": 24, "thickness_A": 12.5, "surface_cell": {"a": 4.29, "b": 11.65, "gamma": 90.0}}}, "ground_state": {"method": "r²SCAN+rVV10", "program": "dft", "energy_above_hull_meV_per_atom": 84, "magnetic_order": "none"}, "notes_on_the_results": {"notes": ["More than 3.5 Å below the face, neighbouring atoms move 2.4 Å against each other as the slab relaxes, so it may no longer be a piece of this crystal. So its figures are unreliable, and none is given as a value."], "on_the_method": {"known_error": "None applies, since it gives no value."}}, "run_times": {"this_property": ["The learned potential PET-OMat, first guess at the structure, which DFT may not use (12 atoms): 10 s on 4 vCPUs (Intel Xeon).", "The learned potential PET-OMat, screening and relaxations of candidate slabs, 3 runs (at most 112 atoms): from 54 s (1 face) to 6.9 min (14 faces) on 16 vCPUs, summing to 9.2 min.", "r²SCAN+rVV10 relaxation in a fixed cell, 2 runs (24 atoms, 45 k-points, cell with vacuum): 6 s (11 steps) and 8 s (10 steps) on one H100 GPU.", "r²SCAN+rVV10 relaxation in a fixed cell (48 atoms, 25 k-points, cell with vacuum, 12 steps): 5.7 min on 16 vCPUs (AMD EPYC).", "r²SCAN+rVV10 single point, 2 runs (cell with vacuum): 5 s (24 atoms, 91 k-points) and 7 s (48 atoms, 49 k-points) on one H100 GPU.", "r²SCAN+rVV10 single point, 4 runs: from 30 s (12 atoms, 715 k-points) to 80 s (24 atoms, 392 k-points) on 16 vCPUs (AMD EPYC), summing to 3.3 min.", "r²SCAN+rVV10 relaxation in a fixed cell, 4 runs (24 atoms, cell with vacuum): from 61 s (45 k-points, 6 steps) to 2.6 min (36 k-points, 15 steps) on 16 vCPUs (AMD EPYC), summing to 6.8 min.", "r²SCAN+rVV10 single point, 5 runs: from 30 s (12 atoms, 728 k-points) to 53 s (24 atoms, 91 k-points, cell with vacuum) on 16 vCPUs (AMD EPYC), summing to 3.5 min.", "Together these used 7.6 vCPU-hours and 27 s of an H100.", "These runs were for 7 cuts of its faces together."]}}